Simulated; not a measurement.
{"formula": "Cs3SrCd2Br9", "space_group": "P-3m1", "property": "orbital make-up of the electronic states", "method": {"name": "r²SCAN+rVV10, with Löwdin's projections of the states", "program": "our DFT code", "known_error": "In our tests on 61 crystals, our DFT code and VASP agreed within 0.05 eV on a centre and 1 point on a share nine times in ten, but another choice of orbitals often changes a share by 10 to 60% of itself, and typically moves a centre by 0.1 eV, or by 0.3 for an early metal's d and 0.7 for a metal's p."}, "notes": ["Our DFT code projects the states on free atoms' orbitals, made orthogonal by Löwdin's method, and our own script averages over energy, so counts and shares are approximate.", "A shell's centre is the mean energy of the middle 80% of its filled states, over all its element's atoms, and its marks are the means around their 10% and 90% points. Its count includes its share of the bonds, so a formally empty shell has one too.", "In our tests against measurement (in arXiv:1505.05245 and arXiv:2007.11150), r²SCAN put the d states of Zn and Cd 1.6 to 3.2 eV too high.", "Energies are from the valence-band top, and states are counted down to −17 eV. A shell may have gaps between its marks, so its centre is a mean and needn't be a level. Weight in a distant band can pull a mark far out, and the centre too.", "The shares of the highest filled and the lowest empty state are means over any states that are degenerate with them. Those within 0.3 eV can differ, since a flatter band nearby can outweigh that state.", "The empty d shell of Sr is projected on for the shares, and not for the counts.", "The empty d shell of Cs isn't projected on, so the other atoms' shares take in part of that weight.", "The d shell of Sr is wide enough to take in part of the neighbours' states, so its weight in the filled states can be too high.", "These states are calculated without spin–orbit coupling, which would split Br 4p and Cs 5p.", "The remaining notes are on the crystal's structure and ground state.", "The gap of a halide in r²SCAN+rVV10 is typically 25 to 35% too narrow, by our tests."], "caution": "Some of these results are doubtful; see the notes after them.", "structure": {"cell": {"a": 7.942, "c": 9.773}, "sites": [["Cs", "1a", 0, 0, 0], ["Cs", "2d", "1/3", "2/3", 0.3261], ["Sr", "1b", 0, 0, 0.5], ["Cd", "2d", "1/3", "2/3", 0.8423], ["Br", "3e", 0.5, 0, 0], ["Br", "6i", 0.1728, 0.8272, 0.6776]], "relaxed_in": "r²SCAN+rVV10", "starting_structure": "a calculated one from the Alexandria database"}, "values": {"filled_shells": {"Cs 5p": {"electrons_per_atom": 6.0, "centre_eV": -6.56, "lower_mark_eV": -6.6, "upper_mark_eV": -6.5}, "Cd 4d": {"electrons_per_atom": 10.0, "centre_eV": -7.06, "lower_mark_eV": -7.3, "upper_mark_eV": -6.9}, "Br 4p": {"electrons_per_atom": 5.7, "centre_eV": -1.04, "lower_mark_eV": -2.7, "upper_mark_eV": -0.2}}, "shares_within_0.3_eV_of_the_valence_band_top_percent": {"Br 4p": 98, "Cd 4d": 1, "the rest": 1}, "shares_within_0.3_eV_of_the_conduction_band_bottom_percent": {"Br 4p": 14, "the rest": 86}, "shares_of_the_highest_filled_state_percent": {"Br 4p": 100}, "shares_of_the_lowest_empty_state_percent": {"Br 4p": 10, "the rest": 90}}, "ground_state": {"method": "r²SCAN+rVV10", "program": "our DFT code", "energy_above_hull_meV_per_atom": 26, "magnetic_order": "none"}, "notes_on_the_results": {"notes": ["The highest energy at which Cs 5p holds most of the states is −6.44 eV, and the next band begins 2.10 eV above that.", "The rest of the states lies in shells that aren't named, such as most elements' outer s, or in no orbital, as between the atoms. At the conduction-band bottom it is so large that the named shells are a poor description. Most metals' empty p shells aren't projected on, so their neighbours' counts and shares take in part of that weight."]}, "run_times": {"this_property": ["Our DFT code, r²SCAN+rVV10 single point with density of states, 2 runs (15 atoms, 48 k-points, 384-point k-mesh for the density of states): 29 to 39 s each on 16 vCPUs (Intel Xeon).", "Of these, the runs added for the analysis of the shells (methods run: r²SCAN+rVV10) used 7.7 vCPU-minutes.", "Of these, the runs added for the analysis of the band edges (methods run: r²SCAN+rVV10) used 10 vCPU-minutes.", "A calculation may also rest on runs that weren't added for it."]}}